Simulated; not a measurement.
{"formula": "TlScGeSe3", "space_group": "P2_1/m", "property": "electric field gradients and quadrupole couplings", "method": {"name": "r²SCAN+rVV10", "program": "dft", "known_error": "In our tests on 74 crystals, 83 quadrupole couplings of various elements lay typically 10% from the measured ones, and within 25% four times in five, though small ones can be far off."}, "notes": ["The gradients are for atoms at rest. Vzz is the tensor's principal value of largest size. A coupling is the size of eQVzz/h, for the isotope's tabulated quadrupole moment Q (Stone, IAEA, INDC(NDS)-0833, 2021). A site's number counts its element's sites in the structure's order.", "Spin–orbit coupling is left out, which can move the gradients at and beside Tl. In our tests it moved some heavy elements' by next to nothing, and Bi's in Bi₂Se₃ by over half.", "We haven't compared a gradient at Tl with measurement, so the known error doesn't cover it.", "The remaining notes are on the crystal's structure and ground state.", "Without spin–orbit coupling, a narrow gap in r²SCAN+rVV10 of a compound of Sb, Te, Hg or Tl can be too wide as well as too narrow."], "caution": "Some of these results are doubtful; see the notes after them.", "values": {"sites": {"Tl": {"Vzz_1e21_V_per_m2": -10.8, "asymmetry": 0.74}, "Sc": {"Vzz_1e21_V_per_m2": -0.24, "asymmetry": 0.43, "Vzz_axis": "at 52° to its shortest bond (to Se)", "isotope": "45Sc", "quadrupole_coupling_size_MHz": 1.3, "highest_NQR_line_MHz": 0.274}, "Ge": {"Vzz_1e21_V_per_m2": -6.53, "asymmetry": 0.32, "isotope": "73Ge", "quadrupole_coupling_size_MHz": 30.9, "highest_NQR_line_MHz": 5.11}, "Se1": {"Vzz_1e21_V_per_m2": 22.5, "asymmetry": 0.14}, "Se2": {"Vzz_1e21_V_per_m2": -4.15, "asymmetry": 1.0}, "Se3": {"Vzz_1e21_V_per_m2": -18.3, "asymmetry": 0.55}}}, "structure": {"cell": {"a": 8.301, "b": 3.856, "c": 10.505, "beta": 108.2}, "sites": [["Tl", "2e", 0.2315, 0.25, 0.2735], ["Sc", "2e", 0.6336, 0.25, 0.1547], ["Ge", "2e", 0.1335, 0.25, 0.5579], ["Se", "2e", 0.1226, 0.25, 0.7894], ["Se", "2e", 0.6075, 0.25, 0.8952], ["Se", "2e", 0.6526, 0.25, 0.4194]], "relaxed_in": "r²SCAN+rVV10", "starting_structure": "a calculated one from the Open Quantum Materials Database"}, "ground_state": {"method": "r²SCAN+rVV10", "program": "dft", "energy_above_hull_meV_per_atom": 11, "magnetic_order": "none"}, "notes_on_the_results": {"notes": ["Where the asymmetry is near 1, Vzz's sign and axis say little."]}, "run_times": {"this_property": ["r²SCAN+rVV10 single point with electric field gradients (12 atoms, 120 k-points): 25 s on 16 vCPUs (Intel Xeon)."]}}